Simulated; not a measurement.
{"formula": "Ga7AlAs8", "space_group": "F-43m", "property": "a dopant's or impurity's charge states, levels and formation energy", "of": {"defect": "Ag on Al's site"}, "series": ["Guests on Al's site in Ga7AlAs8 (F-43m)", "Ag on Al's site in different crystals"], "results": {"r²SCAN": {"method": {"name": "r²SCAN supercell at one k-point, searched from several starting structures in PBEsol, corrected for its size, and set against HSE06's band edges, with the energies of the states that are stable or nearly so from a larger supercell of 128 atoms at four k-points", "program": "VASP 6.6.1 for the supercells and the alignment of the band edges, and our DFT code for the host's permittivities, gap in HSE06 and competing phases, with our own scripts for the search, the relaxations and the size correction", "known_error": "As it's run here, against 33 measured levels of 4d and 5d metals on a site (21 in Si or Ge), this method was 0.18 eV off on average, or 14% of the gap (35% at worst), and mostly too high, where guessing mid-gap is 26% off. Any that it didn't find in the gap (5) count as at its edge. That passed our mark. The tests of the method as it's run here weren't blind: the calculation, and our rules for which values count, were refined after results on those cases had been seen, though nothing was fitted to them. Localised holes have come out as much as 0.8 eV too deep, which for Zn in Ga₂O₃ was 108% of the measured depth. Formation energies were checked only for 8 interstitial 3d metals in Si, and were 0.43 eV (16%) from measured ones on average, and mostly too low.", "formation_energies": "They are VASP's, all raised by 0.01 eV, which is our DFT code's difference from it on single points at a charge of −2, each with its own elements. That is because VASP's PAW files here are lighter."}, "values": {"host_band_gap_in_HSE06_eV": 1.48, "stable_charges": [0, -1, -2], "further_charges_may_be_stable": true, "transition_levels": [{"charges": "0/-1", "above_valence_band_eV": null, "below_conduction_band_eV": null}, {"charges": "-1/-2", "rests_on": "the carrier's orbital in the distorted cell without it, which avoids self-interaction", "above_valence_band_eV": 0.93, "below_conduction_band_eV": 0.56}], "formation_energy_with_fermi_level_at_valence_band_top_eV": {"0": null, "-1": 2.04, "-2": 2.96}, "formation_energy_with_fermi_level_in_mid_gap_eV": 1.3, "growth_for_these_energies": {"favours_the_defect": "most", "chemical_potentials_from_elements_at_0_K_eV": {"Ag": 0.0, "Al": -1.25}, "in_equilibrium_with": ["elemental Ag", "elemental As", "solid AlAs from the Materials Project"]}, "unpaired_electrons": {"-1": 1, "-2": 0}}, "bader_charges": {"method": "Bader's partition of r²SCAN's density in our DFT code, on VASP's structures and spins, in units of e. They are usually much smaller than formal charges.", "by_the_cell's_charge": {"−2": {"guest": 0.04, "atom_that_it_replaces": 2.1, "nearest_neighbours": [{"element": "As", "count": 4, "mean_charge": -0.71, "in_the_perfect_crystal": -1.11}]}}}, "second_code": {"method": "Our DFT code repeated the stable states in r²SCAN as single points on VASP's structures and spins, with its own PAW files and its own energies of the elements. It then searched each for a lower electronic state, with the spin free and the atoms held. The structures, the band edges, any change in a larger supercell and any hydrogen-like estimate are taken from the first calculation, so those aren't checked. For a localised carrier only the closed shell at its structure was repeated, since its energy is taken from that.", "levels_above_valence_band": {"(−1/−2)": {"VASP_eV": 0.93, "dft_eV": 0.92, "difference_as_percent_of_the_gap": -0.2}}, "formation_energy_from_the_elements_in_mid_gap": {"VASP_eV": 2.53, "dft_eV": 2.55, "difference_as_percent": 0.6}, "search_by_charge": {"−2": "It found no state more than 0.05 eV lower."}}}, "HSE06": {"method": {"name": "HSE06 supercell at one k-point, with the atoms relaxed from where r²SCAN left them after a search in PBEsol, and corrected for its size, with r²SCAN's changes of energy in a larger supercell of 128 atoms at four k-points", "program": "Our DFT code, after the semilocal runs in VASP 6.6.1, with our own scripts for the search, the relaxations and the size correction", "known_error": "As it's run here, against 33 measured levels of 4d and 5d metals on a site (21 in Si or Ge), this method was 0.12 eV off on average, or 10% of the gap (32% at worst), and mostly too high, where guessing mid-gap is 26% off. Any that it didn't find in the gap (6) count as at its edge. That passed our mark. The tests of the method as it's run here weren't blind: the calculation, and our rules for which values count, were refined after results on those cases had been seen, though nothing was fitted to them. It usually binds a localised hole less deeply than the study in r²SCAN does."}, "values": {"host_band_gap_eV": 1.48, "stable_charges": [0, -1, -2], "further_charges_may_be_stable": true, "transition_levels": [{"charges": "0/-1", "above_valence_band_eV": 0.37, "below_conduction_band_eV": 1.12, "doubt": "Its hole may be widely spread, which in so small a cell makes it too deep"}, {"charges": "-1/-2", "above_valence_band_eV": 0.86, "below_conduction_band_eV": 0.62}]}}, "DD-RSH-CAM": {"method": {"name": "DD-RSH-CAM supercell at one k-point, with the atoms relaxed from where r²SCAN left them after a search in PBEsol, and corrected for its size, with r²SCAN's changes of energy in a larger supercell of 128 atoms at four k-points", "program": "Our DFT code, after the semilocal runs in VASP 6.6.1, with our own scripts for the search, the relaxations and the size correction", "known_error": "As it's run here, against 31 measured levels of 4d and 5d metals on a site (21 in Si or Ge), this method was 0.17 eV off on average, or 13% of the gap (32% at worst), and mostly too high, where guessing mid-gap is 25% off. Any that it didn't find in the gap (6) count as at its edge. That passed our mark. It gave no value for 2 more. The tests of the method as it's run here weren't blind: the calculation, and our rules for which values count, were refined after results on those cases had been seen, though nothing was fitted to them. Localised holes have come out over 1 eV too deep, which for Li in MgO is over 150% of the measured depth."}, "values": {"host_band_gap_eV": 1.71, "stable_charges": null, "transition_levels": [{"charges": "+1/0", "above_valence_band_eV": null, "below_conduction_band_eV": null}, {"charges": "0/-1", "above_valence_band_eV": 0.55, "below_conduction_band_eV": 1.15, "doubt": "One of its states may have a widely spread carrier, so it is less sure"}, {"charges": "-1/-2", "above_valence_band_eV": 0.77, "below_conduction_band_eV": 0.94, "doubt": "One of its states may have a widely spread carrier, so it is less sure"}]}}}, "formation_energy_from_the_elements_in_mid_gap": {"about": "The guest comes from its element at 0 K, and any atom that it replaces returns to its own, so no compound limits their chemical potentials. The Fermi level is in the middle of HSE06's gap, and each method has its own lowest charge there. The elements have r²SCAN's structures and magnetic orders in each method, but for weak moments and moves worth under 0.05 eV, and any change that r²SCAN found in a larger supercell is added in each. Unless it's noted otherwise, the r²SCAN and rev-vdW-DF2 values are VASP's, shifted by our DFT code's difference from it on single points in r²SCAN. The HSE06 value comes from the same code and supercells as its levels, with no dispersion forces. The rev-vdW-DF2 value comes from single points in VASP on r²SCAN's structures and spins, at each charge within 0.5 eV of the lowest in r²SCAN. HSE06's and rev-vdW-DF2's formation energies haven't been checked against measurements.", "r²SCAN": {"program": "VASP, shifted towards our DFT code", "charge": -1, "energy_eV": 2.55}, "HSE06": {"program": "our DFT code", "charge": -1, "energy_eV": 2.67, "by_charge_with_fermi_level_at_valence_band_top_eV": {"0": 3.04, "−1": 3.41, "−2": 4.27}}, "rev-vdW-DF2": {"no_value": "In r²SCAN the state in mid-gap has a localised carrier that this functional isn't expected to hold, so it wasn't run."}, "agreement": {"on_the_sign": "they agree", "spread_eV": 0.12, "spread_as_percent_of_the_mean_size": 5}}, "explaining_quantities": {"about": "These are for the first supercell, and the charges that came out stable, except those whose energy is only an estimate. Each functional relaxes from the last one's structure, and stops once it's predicted to gain under 8 meV more (16 in r²SCAN, after its first step), so distances may be a few hundredths of an Å off its own minimum, or still the last one's. One k-point can split bonds that should be equal, by as much as 6% for a soft centre in a narrow gap, and so a splitting of that size doesn't show a real distortion. A guest's move off its site may be false too. Orbitals are Kohn–Sham ones at the supercell's one k-point, which misses the band edges, and count from that functional's own valence-band top with no correction for the cell's charge, so they aren't transition levels. The nearest atoms needn't all be bonded.", "host_band_edges_on_r²SCAN's_structure_with_the_mean_potentials_aligned": {"r²SCAN": {"valence_band_top_eV": 0.0, "conduction_band_bottom_eV": 1.06}, "HSE06": {"valence_band_top_eV": -0.17, "conduction_band_bottom_eV": 1.31}}, "host_static_permittivity_in_r²SCAN_principal_values": [13.1, 13.1, 13.1], "r²SCAN": {"moments_and_shares": "within VASP's atomic spheres", "nearest_atoms_of_the_replaced_atom_Å": {"As": [2.45, 2.45, 2.45, 2.45]}, "by_charge": {"-1": {"nearest_atoms_Å": {"As": [2.51, 2.51, 2.51, 2.59]}, "guest_off_its_site_Å": 0.05, "largest_move_of_a_host_atom_Å": 0.11, "percent_of_the_trapped_carrier_on_the_guest": 22}, "-2": {"nearest_atoms_Å": {"As": [2.49, 2.51, 2.51, 2.51]}, "guest_off_its_site_Å": 0.02, "largest_move_of_a_host_atom_Å": 0.06, "the_cell's_moment_μB": 0, "highest_filled_orbital": {"percent_on_the_guest": 21}, "lowest_empty_orbital": {"eV": 1.62, "percent_on_the_guest": 0}}}}, "HSE06": {"moments_and_shares": "Hirshfeld's and Voronoi's, in our DFT code", "nearest_atoms_of_the_replaced_atom_Å": {"As": [2.45, 2.45, 2.45, 2.45]}, "by_charge": {"+1": {"is_settled": false, "nearest_atoms_Å": {"As": [2.49, 2.54, 2.54, 2.55]}, "guest_off_its_site_Å": 0.01, "largest_move_of_a_host_atom_Å": 0.12, "the_cell's_moment_μB": 1, "moment_on_the_guest_μB": 0.14, "highest_filled_orbital": {"eV": -0.07, "percent_on_the_guest": 6}, "lowest_empty_orbital": {"percent_on_the_guest": 8}}, "0": {"nearest_atoms_Å": {"As": [2.5, 2.55, 2.55, 2.55]}, "guest_off_its_site_Å": 0.01, "largest_move_of_a_host_atom_Å": 0.1, "the_cell's_moment_μB": 2, "moment_on_the_guest_μB": 0.26, "highest_filled_orbital": {"eV": -0.05, "percent_on_the_guest": 5}, "lowest_empty_orbital": {"eV": 0.55, "percent_on_the_guest": 13}}, "-1": {"nearest_atoms_Å": {"As": [2.5, 2.51, 2.51, 2.55]}, "guest_off_its_site_Å": 0.01, "largest_move_of_a_host_atom_Å": 0.09, "the_cell's_moment_μB": 1, "moment_on_the_guest_μB": 0.14, "highest_filled_orbital": {"eV": 0.17, "percent_on_the_guest": 11}, "lowest_empty_orbital": {"eV": 0.63, "percent_on_the_guest": 14}}, "-2": {"no_atom_moved_in_this_functional": true, "nearest_atoms_Å": {"As": [2.49, 2.51, 2.51, 2.51]}, "guest_off_its_site_Å": 0.02, "largest_move_of_a_host_atom_Å": 0.06, "the_cell's_moment_μB": 0, "highest_filled_orbital": {"eV": 0.27, "percent_on_the_guest": 12}, "lowest_empty_orbital": {"eV": 2.04, "percent_on_the_guest": 0}}}}, "DD-RSH-CAM": {"moments_and_shares": "Hirshfeld's and Voronoi's, in our DFT code", "nearest_atoms_of_the_replaced_atom_Å": {"As": [2.44, 2.44, 2.44, 2.44]}, "by_charge": {"+1": {"is_settled": false, "nearest_atoms_Å": {"As": [2.5, 2.55, 2.54, 2.55]}, "guest_off_its_site_Å": 0.02, "largest_move_of_a_host_atom_Å": 0.13, "the_cell's_moment_μB": 1, "moment_on_the_guest_μB": 0.13, "highest_filled_orbital": {"eV": -0.07, "percent_on_the_guest": 5}, "lowest_empty_orbital": {"eV": 0.36, "percent_on_the_guest": 7}}, "0": {"is_settled": false, "nearest_atoms_Å": {"As": [2.51, 2.55, 2.55, 2.55]}, "guest_off_its_site_Å": 0.0, "largest_move_of_a_host_atom_Å": 0.12, "the_cell's_moment_μB": 2, "moment_on_the_guest_μB": 0.23, "highest_filled_orbital": {"eV": -0.05, "percent_on_the_guest": 5}, "lowest_empty_orbital": {"eV": 0.64, "percent_on_the_guest": 12}}, "-1": {"is_settled": false, "nearest_atoms_Å": {"As": [2.51, 2.51, 2.52, 2.55]}, "guest_off_its_site_Å": 0.01, "largest_move_of_a_host_atom_Å": 0.11, "the_cell's_moment_μB": 1, "moment_on_the_guest_μB": 0.13, "highest_filled_orbital": {"eV": 0.18, "percent_on_the_guest": 10}, "lowest_empty_orbital": {"eV": 0.72, "percent_on_the_guest": 12}}, "-2": {"is_settled": false, "nearest_atoms_Å": {"As": [2.5, 2.52, 2.52, 2.52]}, "guest_off_its_site_Å": 0.02, "largest_move_of_a_host_atom_Å": 0.08, "the_cell's_moment_μB": 0, "highest_filled_orbital": {"eV": 0.27, "percent_on_the_guest": 11}, "lowest_empty_orbital": {"eV": 2.15, "percent_on_the_guest": 0}}}}}, "structure": {"host": {"relaxed_in": "r²SCAN", "relaxed_by": "our DFT code", "cell": {"a": 11.34}, "sites": [["Ga", "4a", 0, 0, 0], ["Ga", "24g", 0.0002, 0.25, 0.25], ["Al", "4b", 0.5, 0.5, 0.5], ["As", "16e", 0.3751, 0.3751, 0.3751], ["As", "16e", 0.875, 0.875, 0.875]], "starting_structure": "an ordered model of a disordered alloy, made by putting other elements into a structure from the Materials Project or the Crystallography Open Database and relaxing it with the learned potential PET-OMat"}, "defect_in_r²SCAN": {"supercell_vectors_Å": [[0.0, 11.34, 0.0], [-11.34, 0.0, 0.0], [0.0, 0.0, 11.34]], "the_16_nearest_atoms_from_the_guest_by_charge_Å": {"-1": [["As", -1.53, 1.44, 1.37], ["As", 1.44, -1.53, 1.37], ["As", 1.43, 1.42, -1.5], ["As", -1.5, -1.49, -1.49], ["Ga", 2.81, -0.04, 2.75], ["Ga", -0.04, 2.81, 2.75], ["Ga", 2.82, 2.82, -0.1], ["Ga", 0.02, -2.86, 2.79], ["Ga", -2.86, 0.02, 2.79], ["Ga", 0.03, -2.83, -2.86], ["Ga", -2.83, 0.03, -2.87], ["Ga", 0.04, 2.83, -2.88], ["Ga", 2.83, 0.04, -2.88], ["Ga", -2.87, -2.87, -0.02], ["Ga", -2.88, 2.86, -0.03], ["Ga", 2.86, -2.88, -0.03]], "-2": [["As", 1.43, 1.43, -1.44], ["As", 1.44, -1.45, 1.45], ["As", -1.45, 1.44, 1.45], ["As", -1.45, -1.45, -1.44], ["Ga", 2.82, 2.82, -0.04], ["Ga", 0.04, 2.82, -2.82], ["Ga", 2.82, 0.04, -2.82], ["Ga", 2.82, -0.06, 2.84], ["Ga", -0.06, 2.83, 2.84], ["Ga", 2.82, -2.84, 0.06], ["Ga", -2.84, 2.83, 0.06], ["Ga", -0.06, -2.84, -2.83], ["Ga", 0.05, -2.84, 2.83], ["Ga", -2.84, -0.06, -2.83], ["Ga", -2.84, 0.05, 2.83], ["Ga", -2.84, -2.84, -0.05]]}}}, "notes": {"on all the methods": ["Charges from +2 to −4 were calculated, in a supercell of 64 atoms whose images lie 11.3 Å apart. There, at one mean-value k-point, away from Γ, VASP relaxed 42 defect structures with PBEsol, and then, with r²SCAN, the best at each charge that the defect held. A relaxation stops, often at its first step in the second functional, once it is predicted to gain under 4 meV more in the first or 8 meV in the second (16 after its first step), and that gain is counted. One that runs out of steps may have up to 50 meV left. The size correction (after Kumagai and Oba) uses a static permittivity of 13.1. Of the structures in PBEsol, 20 began from random distortions, at charges of +2, +1, 0, −1 and −2. Where PBEsol left other forms near the best there, the lowest few were relaxed in r²SCAN too. That stage found no clearly lower state that is counted.", "Only the nearest neighbours are listed, so longer bonds may be left out.", "Every value leaves out spin–orbit coupling, which in r²SCAN narrows the host's gap by 0.10 eV (10%).", "The host was relaxed with its symmetry kept. On a coarser k-mesh that both codes took, VASP's gap with the supercell's PAW files differs from our DFT code's in HSE06 by −0.015 eV (−1.0%), and in DD-RSH-CAM by −0.066 eV (−3.8%). The conduction-band bottom is set by our DFT code's gap, so depths below it from VASP's cells would change by as much against VASP's own.", "DD-RSH-CAM's share of exact exchange comes from the electronic permittivity in r²SCAN, and wasn't made self-consistent. Fitted to the screening in the random-phase approximation on r²SCAN's bands, its inverse range is 1.20 Å⁻¹.", "The search can still miss a lower structure. In 91 settled defects of a random sample, twelve further random starting structures at each charge that they held lowered the least energy at some Fermi level by over 0.1 eV in 11, in r²SCAN's first supercell. The median of those falls was 0.4 eV (17% of the gap), and the largest 1.9 eV. Counting unstable charges too, 27 of 424 states fell by over 0.1 eV. This record's values include no such further random structures.", "To scale any error here, 0.1 eV is 6.7% of this crystal's gap in HSE06. The tests and other runs of ours that the methods' notes cite mostly used earlier builds of the programs."], "on r²SCAN": ["Aligned by the mean electrostatic potential, HSE06's valence-band top lies 0.17 eV below r²SCAN's, and its conduction-band bottom 0.25 eV above r²SCAN's, whose gap is 1.06 eV with the supercell's settings. Unless it is said below, a deep level stays put while those edges move, so its depth changes by that edge's shift.", "With r²SCAN, VASP also relaxed the states that are stable or nearly so in a larger supercell, of 128 atoms whose images lie 16.0 Å apart, and corrected them likewise. That changed their energies by 0.00 eV at −1, −0.07 eV at −1 with the hole trapped and +0.06 eV at −2. In that cell they and the perfect crystal were last relaxed with four k-points in place of one, which by itself changed their energies by up to 0.01 eV, except that a state with a trapped or a widely spread carrier kept one, and takes that change from a state without it. The results include those changes, while the structures and the relaxation that follows a capture are the first cell's. Any other charge takes the change of the nearest one that was repeated without a trapped carrier. Counting from the valence-band top, the first cell alone gave (0/−1) not settled; (−1/−2) at 0.79 eV. A still larger cell might move (−1/−2) by up to as much again, either way.", "The level (0/−1) isn't given: a further hole may well be held like the one before it, but this method can't show how deeply. At the level (−1/−2) the hole is localised on and around one As (one with 1 Ag and 3 Ga neighbours), though it is at the point of spreading. Its energy is taken from the orbital that it empties, in the distorted cell with that orbital filled, since r²SCAN would spread it out, and moves with the valence-band top from r²SCAN to HSE06. It isn't known whether the defect can turn positive.", "At a charge of −2, it has 4 As at 2.50 Å, where Al had 4 As at 2.45 Å. At a charge of −1 the defect has the localised hole. 24% of its orbital is on one As, with 22% on one Ag and 13% in all on two more As nearby. The first As's 3 bonds to Ga, of 2.40 Å, lengthen by 0.04 Å, and its bond to Ag, of 2.51 Å, lengthens by 0.07 Å.", "These energies put the crystal 2 meV per atom above its competing phases of other formulas, which is within the functional's error, so it is taken as level with them, which narrows the chemical potentials' range or fixes them.", "The following capture's numbers are only for information, and aren't settled, since the carrier is loosely trapped, and in an earlier test in GaN such a one's emission came out 0.8 eV too low, or 23% of its gap. At a charge of −1 the defect can capture an electron from the conduction-band bottom, which frees 0.56 eV. The atoms then move, by 2.4 amu^½ Å in mass-weighted distance, and give 0.21 eV to phonons, so the emission peaks at 0.35 eV. By the forces that set off that motion, the phonons' mean energy is 24 meV, and so the Huang–Rhys factor is 8.6. That makes the band 0.17 eV wide at half its height in the cold, and 0.25 eV at 300 K. The two states' parabolas cross 0.15 eV up, which is the classical barrier to capture without light. Any error in HSE06's gap passes into these energies.", "Where Ag has a partly filled d or f shell, its levels are less sure, since r²SCAN misplaces such a shell.", "These further numbers aren't settled. A state at a charge of 0 isn't counted, since this method can't put a further, loosely held hole on the same footing as the trapped first one. If it is counted, then by r²SCAN's own states, at +2, +1, 0, −1 and −2, without the trapped one, (0/−1) lies 0.35 eV above the valence-band top. A carrier in a wide orbital is counted from its band edge there, and moves with it from r²SCAN to HSE06. The energy of so spread a hole depends on the cell. At its one k-point, the perfect crystal's highest filled level lies 0.19 eV below the valence-band top.", "These numbers aren't settled, and are only for information. With the Fermi level at the valence-band top, the formation energy came out at 2.00 eV or less at a charge of 0. A bound isn't a run's energy, but that of the next charge with a weakly bound carrier added.", "In GaN, two holes that spread as far over their neighbours as this one still came out about 0.2 eV too deep, or 6% of its gap, in the larger supercell.", "The chemical potentials rest on energies at 0 K in r²SCAN, by our DFT code, of the elements, the host and any competing phases, each relaxed within its symmetry and searched for lower magnetic states in small cells. Those phases were picked from lists of known and predicted crystals by earlier calculations and learned potentials' estimates, so one may have been missed. Unmeasured cells that seem to be only the host with a little of the guest weren't counted."], "on HSE06": ["Our DFT code then relaxed the perfect cell and eight of the defect's structures in HSE06, on the same lattice. The perfect cell's atoms hardly moved. The valence-band top and the gap of 1.48 eV are HSE06's by our DFT code for the crystal's own cell, whose atoms were relaxed likewise, but on a k-mesh and with its symmetry kept. That hardly changed the gap.", "A carrier is widely spread in the hybrid. In so small a cell such a hole's exchange with itself and the size correction tend to make its level too deep, and it may really be shallow. The levels beside a charge of +1 aren't settled.", "A charge of +1 isn't counted, since its last carriers are probably the band's own, which only so small a cell holds near the defect.", "At each structure's end our DFT code searched for a lower electronic state, with the net spin free. The atoms were held in that search, so it can miss a state that is lower only once they have moved. For the states that count it found none more than 0.03 eV lower.", "With r²SCAN, VASP also relaxed the states that are stable or nearly so in a larger supercell, of 128 atoms whose images lie 16.0 Å apart, and corrected them likewise. That changed their energies by −0.07 eV at −1 and +0.06 eV at −2. In that cell they and the perfect crystal were last relaxed with four k-points in place of one, which by itself changed their energies by up to 0.01 eV, except that a state with a trapped or a widely spread carrier kept one, and takes that change from a state without it. HSE06 wasn't run in that cell, and its energies at those charges are given the same changes. A still larger cell might move a level by up to as much again, either way. Any other charge takes the change of the nearest one that was repeated without a trapped carrier. Where its own hole is spread and not trapped, that state takes the change of the one without it.", "As the Fermi level rises through the gap, the defect's charge seems to go from +1 to 0, then −1, then −2. (+1/0) isn't settled, and came out 0.01 eV above the valence-band top and 1.48 eV below the conduction-band bottom. (0/−1) lies 0.37 eV above the valence-band top and 1.12 eV below the conduction-band bottom. (−1/−2) lies 0.86 eV above the valence-band top and 0.62 eV below the conduction-band bottom.", "Counting from the valence-band top, the study from r²SCAN's energies, in the same gap, has (0/−1) not settled; (−1/−2) at 0.92 eV. That study's energy at a charge of −1 isn't plain r²SCAN's, whose self-interaction tends to spread a carrier. The trapped hole's energy is taken from its orbital, as calculated in the same structure without that carrier.", "At a charge of −2, it has 4 As at 2.50 Å, where Al had 4 As at 2.45 Å. At a charge of −1, with one unpaired electron and 41% of the atoms' spin on one As and one Ag, it has 4 As at 2.50 to 2.55 Å, where Al had 4 As at 2.45 Å. At a charge of 0, with two unpaired electrons and 55% of the atoms' spin on three As and one Ag, it has 4 As at 2.50 to 2.55 Å, where Al had 4 As at 2.45 Å. At a charge of +1, with one unpaired electron and 54% of the atoms' spin on two As and one Ag, it has 4 As at 2.49 to 2.55 Å, where Al had 4 As at 2.45 Å.", "The defect's own relaxation in HSE06 gained 0.01 eV at +2, 0.01 eV at +1, 0.01 eV at 0, 0.00 eV at −1 and 0.00 eV at −2. At a charge of +1 and 0 a carrier has a wide orbital, which in so small a cell gains up to 0.09 eV too much by exchange with itself, so it may be bound that much less. With self-interaction taken out, the study in r²SCAN traps a hole 0.92 eV from the valence-band top, at a charge of −1. Methods can differ by half an eV or more on such a carrier, even on one structure.", "At a charge of −1 the defect can capture an electron from the conduction-band bottom, which frees 0.62 eV. The atoms then move, by 1.7 amu^½ Å in mass-weighted distance, and give 0.10 eV to phonons, so the emission peaks at 0.52 eV. By the forces that set off that motion, the phonons' mean energy is 25 meV, and so the Huang–Rhys factor is 3.9. That makes the band 0.12 eV wide at half its height in the cold, and 0.17 eV at 300 K. The two states' parabolas cross 0.69 eV up, which is the classical barrier to capture without light. Any error in HSE06's gap passes into these energies. Stiff modes rule the phonons' mean energy, so the Huang–Rhys factor is a lower bound. This isn't the light of a transition within Ag's own d or f shells, which wasn't calculated. This hybrid's light, as it's calculated here, wasn't checked against measurement. This capture's relaxation rests on one k-point in the first supercell, and has no usable check on more. ", "Where Ag has a partly filled d or f shell, its levels are less sure, since its starting structures and spins come from semilocal functionals, and a hybrid too can misplace such a shell."], "on DD-RSH-CAM": ["Our DFT code then relaxed the perfect cell and eight of the defect's structures in DD-RSH-CAM, on the same lattice. The perfect cell's atoms moved by up to 0.01 Å, which gained 0.00 eV, and the defect's structures were given the same moves beforehand. The valence-band top and the gap of 1.71 eV are DD-RSH-CAM's by our DFT code for the crystal's own cell, whose atoms were relaxed likewise, but on a k-mesh and with its symmetry kept. That hardly changed the gap. DD-RSH-CAM's share of exact exchange falls from 100% at short range to 9% at long range, which is the inverse of the crystal's electronic permittivity, and is half way between at 0.4 Å.", "A carrier is widely spread in the hybrid. In so small a cell such a hole's exchange with itself and the size correction tend to make its level too deep, and it may really be shallow. The levels beside a charge of +1 aren't settled.", "At each structure's end our DFT code searched for a lower electronic state, with the net spin free. The atoms were held in that search, so it can miss a state that is lower only once they have moved. For the states that count it found none more than 0.03 eV lower.", "With r²SCAN, VASP also relaxed the states that are stable or nearly so in a larger supercell, of 128 atoms whose images lie 16.0 Å apart, and corrected them likewise. That changed their energies by −0.07 eV at −1 and +0.06 eV at −2. In that cell they and the perfect crystal were last relaxed with four k-points in place of one, which by itself changed their energies by up to 0.01 eV, except that a state with a trapped or a widely spread carrier kept one, and takes that change from a state without it. DD-RSH-CAM wasn't run in that cell, and its energies at those charges are given the same changes. A still larger cell might move a level by up to as much again, either way. Any other charge takes the change of the nearest one that was repeated without a trapped carrier. Where its own hole is spread and not trapped, that state takes the change of the one without it.", "As the Fermi level rises through the gap, the defect's charge seems to go from +1 to 0, then −1, then −2. (+1/0) isn't settled, and came out 0.07 eV above the valence-band top and 1.64 eV below the conduction-band bottom. (0/−1) lies 0.55 eV above the valence-band top and 1.15 eV below the conduction-band bottom. (−1/−2) lies 0.77 eV above the valence-band top and 0.94 eV below the conduction-band bottom.", "Counting from the valence-band top, the study from r²SCAN's energies, in HSE06's gap of 1.5 eV, has (0/−1) not settled; (−1/−2) at 0.92 eV. That puts (−1/−2) 0.56 eV below HSE06's conduction-band bottom. That study's energy at a charge of −1 isn't plain r²SCAN's, whose self-interaction tends to spread a carrier. The trapped hole's energy is taken from its orbital, as calculated in the same structure without that carrier.", "At a charge of −2, it has 4 As at 2.51 Å, where Al had 4 As at 2.44 Å. At a charge of −1, with one unpaired electron and 40% of the atoms' spin on one As and one Ag, it has 4 As at 2.51 to 2.55 Å, where Al had 4 As at 2.44 Å. At a charge of 0, with two unpaired electrons and 54% of the atoms' spin on three As and one Ag, it has 4 As at 2.51 to 2.55 Å, where Al had 4 As at 2.44 Å. At a charge of +1, with one unpaired electron and 54% of the atoms' spin on two As and one Ag, it has 4 As at 2.50 to 2.55 Å, where Al had 4 As at 2.44 Å.", "The defect's own relaxation in DD-RSH-CAM gained 0.02 eV at +2, 0.01 eV at +1, 0.01 eV at 0, 0.01 eV at −1 and 0.01 eV at −2. At a charge of +1, 0 and −1 a carrier has a wide orbital, which in so small a cell gains up to 0.15 eV too much by exchange with itself, so it may be bound that much less. With self-interaction taken out, the study in r²SCAN traps a hole 0.92 eV from the valence-band top, at a charge of −1. Methods can differ by half an eV or more on such a carrier, even on one structure.", "The following capture's numbers are only for information, and aren't settled, since a carrier has a wide orbital, which so small a cell confines. At a charge of −1 the defect can capture an electron from the conduction-band bottom, which frees 0.94 eV. The atoms then move, by 1.8 amu^½ Å in mass-weighted distance, and give 0.11 eV to phonons, so the emission peaks at 0.83 eV. By the forces that set off that motion, the phonons' mean energy is 25 meV, and so the Huang–Rhys factor is 4.2. That makes the band 0.12 eV wide at half its height in the cold, and 0.18 eV at 300 K. The two states' parabolas cross 1.6 eV up, which is the classical barrier to capture without light. Any error in DD-RSH-CAM's gap passes into these energies.", "Where Ag has a partly filled d or f shell, its levels are less sure, since its starting structures and spins come from semilocal functionals, and a hybrid too can misplace such a shell.", "The charge −1 is stable by only 0.11 eV, which is within this method's error, so it may not be stable at all."]}, "run_times": ["HSE06 single point, with a search for lower states, in our DFT code, 2 runs (64 atoms): 111 to 681 s each on 8 vCPUs (AMD EPYC, Intel Xeon).", "HSE06 relaxation, with a search for lower states, in our DFT code, 9 runs (64 atoms): 155 to 2,635 s each on 8 vCPUs (AMD EPYC, Intel Xeon).", "HSE06 band edges of the host in our DFT code, 2 runs (16 atoms): 21 to 26 s each on 16 vCPUs (AMD EPYC).", "HSE06 relaxation of the host's own cell in our DFT code (16 atoms): 37 s on 16 vCPUs (Intel Xeon).", "DD-RSH-CAM single point, with a search for lower states, in our DFT code, 2 runs (64 atoms): 156 to 971 s each on 8 vCPUs (AMD EPYC, Intel Xeon).", "DD-RSH-CAM relaxation, with a search for lower states, in our DFT code, 9 runs (64 atoms): 645 to 2,517 s each on 8 vCPUs (Intel Xeon).", "DD-RSH-CAM band edges of the host in our DFT code, 2 runs (16 atoms): 25 to 32 s each on 16 vCPUs (AMD EPYC).", "DD-RSH-CAM relaxation of the host's own cell in our DFT code (16 atoms): 61 s on 8 vCPUs (AMD EPYC).", "HSE06 single point of a reference in our DFT code, 2 runs (1 atoms): 9 s each on 8 vCPUs (AMD EPYC).", "r²SCAN single point, with a search for lower states, in our DFT code, 3 runs (64 atoms): 69 to 136 s each on 8 vCPUs (AMD EPYC, Intel Xeon).", "r²SCAN single point of a reference in our DFT code, 2 runs (1 atoms): 3 to 5 s each on 8 vCPUs (AMD EPYC)."]}